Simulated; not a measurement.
{"formula": "MgIn3Ga", "space_group": "P-1", "property": "optical response and colour of a metal", "method": {"name": "r²SCAN", "program": "dft", "known_error": "In our tests on 21 metals, its reflectance near 633 nm missed the measured one by 4 percentage points in the median, but by 19 to 28 in copper, TiN and AuAl₂, and in an earlier test by 38 in VN."}, "notes": ["The spectrum is that of independent particles, without local fields or spin–orbit coupling. The free electrons' damping isn't calculated, but taken as 0.1 eV. The transitions between bands are smeared by 0.1 eV, and their lifetimes, which would smooth peaks and dips, are left out.", "A reflectance is a flat surface's at normal incidence, and the colour is that of its mirror reflection in daylight. They and ε are means over polarisations. The film is free-standing and has that mean ε, and the sunlight is AM1.5G. The sphere is far smaller than the wavelength, and a value for a range is a mean over photon energy.", "The lowest plasmon is taken as the first energy at which ε₁ rises through zero with an ε₂ under 2, or under 5 if that zero is sharp. The strongest peak of energy loss can lie far higher. Over 8 eV ε₁ often grazes zero, so the plasmon can be many eV wide, and another zero could have counted. Its energy hasn't been tested against measurement.", "The remaining notes are on the crystal's structure and ground state.", "The crystal's structure is within 0.1 Å of space group C2/m."], "caution": "The crystal's structure or ground state is in some doubt; see the notes after the results.", "values": {"unscreened_plasma_energy_of_free_electrons_eV": 6.92, "least_unscreened_plasma_energy_over_polarisations_eV": 5.93, "polarisation_of_plasmon_and_onset": "in the direction in which the crystal conducts best", "lowest_plasmon_eV": 11.7, "interband_onset_eV": null, "reflectance_percent": {"450 nm": 86, "550 nm": 85, "633 nm": 85, "650 nm": 85}, "permittivity_at_633_nm": {"ε1": -37, "ε2": 24}, "interband_ε2": {"0.5 eV": 195, "0.75 eV": 129, "1 eV": 81, "1.25 eV": 55, "1.5 eV": 42, "2 eV": 22, "3 eV": 6.9, "5 eV": 1.3}, "plasmonic_quality_−ε1/ε2_at_633_nm": 1.6, "colour_CIELAB": {"L*": 94, "a*": 0, "b*": 0, "C*": 0}, "sunlight_absorbed_by_an_opaque_piece_percent": 14, "daylight_through_a_10_nm_film_percent": 12, "width_of_hyperbolic_range_eV": 0.0, "absorption_of_a_small_sphere_in_water_um2_per_um3": {"400 to 700 nm": 5.0, "700 to 1350 nm": 1.4}, "mean_interband_ε2_from_800_to_2500_nm": 92}, "structure": {"cell": {"a": 4.257, "b": 6.1, "c": 9.246, "alpha": 89.47, "beta": 76.94, "gamma": 90.16}, "sites": [["Mg", "2i", 0.0986, -0.0047, 0.3006], ["In", "2i", 0.112, 0.508, 0.2764], ["In", "2i", 0.2852, 0.2356, 0.9275], ["In", "2i", 0.4939, 0.7483, 0.5132], ["Ga", "2i", 0.3231, 0.7598, 0.8546]], "relaxed_in": "r²SCAN", "starting_structure": "a calculated one from the Alexandria database"}, "ground_state": {"method": "r²SCAN", "program": "dft", "energy_above_hull_meV_per_atom": 67, "magnetic_order": "none"}, "notes_on_the_results": {"notes": ["The free electrons' plasma energy is 6.92 eV (7.5 at 6° from b, 7.2 at 5° from a and 5.9 nearly perpendicular to the ab plane). The plasmon is given for light polarised in the direction in which the crystal conducts best. With the transitions between bands, the lowest plasmon lies at 11.70 eV, where that polarisation's ε₁ rises through zero and ε₂, with the free electrons' part, is 0.10.", "For light polarised in the direction in which the crystal conducts best, the ε₂ of the transitions between bands is already over 1 at 0.3 eV, the lowest energy that is looked at, so no onset is given. A clear window, in which it stays under 1 just above the plasmon, is looked for only where the plasmon lies under 5 eV.", "At 633 nm, depending on the polarisation, the reflectance runs from 81 to 87%, a contrast of 7 points by the unrounded values.", "The absorption of a small sphere of it in water has no strong, clear peak between 0.5 and 5 eV, but rises to 77 μm² per μm³ by 5 eV. The sphere's plasmon needs ε₁ near −3.5 and a small ε₂.", "The remaining notes are on the crystal's structure and ground state.", "The crystal's relaxation moved far from the starting structure."]}, "run_times": {"this_property": ["r²SCAN single point with independent-particle optics (10 atoms, 280 k-points, 140-point k-mesh for the optics, 131 bands, k·p interpolation between the k-points): 60 s on 16 vCPUs (AMD EPYC)."]}}